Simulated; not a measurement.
{"formula": "CsLi2TlBr6", "space_group": "P1", "property": "refractive index and optical absorption", "method": {"name": "r²SCAN+rVV10 by independent particles, moved to HSE06's gap, without excitons, local fields, phonons or spin–orbit coupling", "program": "dft", "known_error": "In our tests on 54 crystals with direct gaps over 1.2 eV, it missed the refractive index measured below the gap by 3% on average, while Abbe numbers were about a quarter too high, and absorption near the edge was often only half the measured."}, "notes": ["If p, d or f levels of Tl form a band edge, spin–orbit coupling mixes them, which can brighten a weak or forbidden transition, though not one that parity forbids, and can shrink the spread between polarisations.", "The onsets share the error of HSE06's gap. In our tests on 150 semiconductors to which it gave 1 to 4 eV, HSE06 missed the measured gap by 0.3 eV on average, and was up to about 1 eV too narrow in ionic ones.", "The remaining notes are on the crystal's structure and ground state.", "The gap of a halide in r²SCAN+rVV10 is typically 25 to 35% too narrow, by our tests."], "caution": "Some of these results are doubtful; see the notes after them.", "values": {"refractive_index_at_long_wavelengths": 1.94, "electronic_permittivity": 3.76, "refractive_index_at_589_nm": 2.08, "refractive_index_at_589_nm_by_polarisation": {"at 26° from b": 2.03, "at 46° from c": 2.1, "at 44° from c": 2.12}, "birefringence_at_long_wavelengths": 0.046, "birefringence_at_589_nm": 0.087, "abbe_number": null, "onset_of_direct_absorption_at_1_per_μm_eV": 2.51, "onset_above_band_gap_eV": 0.06, "onset_of_direct_absorption_at_10_per_μm_eV": 2.92, "direct_absorption_at_589_nm_per_μm": 0, "efficiency_of_an_ideal_solar_cell_0.5_μm_thick_by_direct_absorption_percent": 11.9}, "structure": {"cell": {"a": 6.898, "b": 6.867, "c": 7.34, "alpha": 98.6, "beta": 98.83, "gamma": 109.79}, "sites": [["Cs", "1a", 0, 0, 0], ["Li", "1a", 0.6047, 0.1163, 0.5171], ["Li", "1a", 0.5665, 0.5639, 0.3292], ["Tl", "1a", 0.1158, 0.6094, 0.5189], ["Br", "1a", 0.3323, 0.3353, 0.4954], ["Br", "1a", 0.324, 0.7664, 0.2451], ["Br", "1a", 0.4361, 0.9254, 0.7795], ["Br", "1a", 0.7623, 0.3189, 0.2402], ["Br", "1a", 0.9108, 0.4339, 0.7741], ["Br", "1a", 0.8826, 0.8761, 0.4855]], "relaxed_in": "r²SCAN+rVV10", "starting_structure": "a calculated one from the Alexandria database"}, "ground_state": {"method": "r²SCAN+rVV10", "program": "dft", "energy_above_hull_meV_per_atom": 47, "magnetic_order": "none"}, "notes_on_the_results": {"notes": ["Every transition is moved up by 0.66 eV, which makes the least direct gap 2.46 eV, as in HSE06. That is also its band gap, to within 0.02 eV.", "The transition across r²SCAN+rVV10's least direct gap, at Γ, is weak: its Kane energy 2|p|²/m is 0.52 eV, as a mean over polarisations. The first transition at that point whose mean Kane energy is 1 eV or more lies 0.17 eV higher.", "Some polarisation reaches 1 per μm at 2.47 eV, and at 2.75 eV all of them do, a spread of 0.29 eV. The first polarisation lies at 55° from a and the last at 34° from b, 89° apart.", "Up to 9 eV, the mean ε₂, smoothed by 0.1 eV, has peaks of 2.7 at 3.3 eV, 3.1 at 5.2 eV and 5.4 at 7.7 eV.", "The mean index rises by 0.2325 from 656 to 486 nm, for an Abbe number of 4.7, which doesn't count, since the crystal absorbs at or near those wavelengths.", "Sunlight (AM1.5G) offers 6.8 mA/cm² above the band gap of 2.45 eV, of which a film 500 nm thick on a mirror, with no reflection at its front, absorbs 6.0. With only the radiative loss of a perfect absorber with that gap, a film's efficiency would be 11.9%.", "Spin–orbit coupling, which is left out, narrows the least direct gap by 0.09 eV, and may move the onsets by as much.", "The remaining notes are on the crystal's structure and ground state.", "The crystal's relaxation moved far from the starting structure."]}, "run_times": {"this_property": ["HSE06 single point with band energies (10 atoms, 36 k-points, bands at 7 k-points): 22 s on 16 vCPUs (Intel Xeon).", "r²SCAN+rVV10 single point with independent-particle optics (10 atoms, 60 k-points, 91 bands, k·p interpolation between the k-points): 62 s on 4 vCPUs (AMD EPYC).", "r²SCAN+rVV10 single point with independent-particle optics (10 atoms, 60 k-points, 1 k-point for the optics, 20 empty bands): 82 s on 4 vCPUs (Intel Xeon).", "Together these used 15 vCPU-minutes."]}}